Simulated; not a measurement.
{"formula": "Ca2MnPaO6", "space_group": "P2_1/c", "property": "altermagnetism and spin splitting", "method": {"name": "r²SCAN+U (U = 1.7 eV on Mn)", "program": "dft", "known_error": "Its classing of a given order agreed with a second analysis for all 137 antiferromagnets in our tests, so it is as sure as the calculated order and structure."}, "notes": ["The values leave out spin–orbit coupling.", "The remaining notes are on the crystal's structure and ground state.", "Few compounds of Pa have been made, so a missing competing phase is likelier than usual.", "In our tests on oxides, the gap in r²SCAN with a U missed measured ones by 0.5 eV on average, and was about as often too wide as too narrow.", "r²SCAN+U can choose the wrong magnetic order, or give one to a crystal that really has none."], "structure": {"cell": {"a": 5.54, "b": 5.639, "c": 9.819, "beta": 119.94}, "sites": [["Ca", "4e", 0.2058, 0.0521, 0.7398], ["Mn", "2a", 0, 0, 0], ["Pa", "2d", 0.5, 0, 0.5], ["O", "4e", 0.133, 0.2245, 0.4419], ["O", "4e", 0.1969, 0.6996, 0.4266], ["O", "4e", 0.3931, 0.0526, 0.2667]], "relaxed_in": "r²SCAN+U (U = 1.7 eV on Mn)", "starting_structure": "a calculated one from the Alexandria database"}, "values": {"is_altermagnet": false, "largest_spin_moment_within_a_sphere_μB": 3.34, "best_other_order_less_best_altermagnet_meV_per_magnetic_atom": -1.4}, "ground_state": {"method": "r²SCAN+U", "program": "dft", "energy_above_hull_meV_per_atom": 61, "magnetic_order": "antiferromagnetic"}, "notes_on_the_results": {"notes": ["In the calculated order, spins are opposed in all of the Mn–Mn pairs at 5.54 Å and in all at 5.64 Å. The real crystal's pattern can be another.", "It isn't an altermagnet, since a translation takes one spin's atoms to the other's, which makes the two spins' bands the same at every k-point. Of the orders that were searched, the best altermagnet lies 1.4 meV per Mn higher. That compares the best order of each sort on the structure and k-points of the search's rougher runs, and so leaves out what each gains by relaxing."]}}